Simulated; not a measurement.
{"formula": "BaSi2", "space_group": "P4_332", "property": "Seebeck coefficient against doping and temperature", "of": {"carriers": "holes"}, "method": {"name": "Boltzmann equation at a constant relaxation time, on r²SCAN's bands with spin–orbit coupling", "program": "The DFT code and BoltzTraP2 26.3.1", "known_error": "In our tests on 18 doped crystals with gaps under 1 eV in r²SCAN, it missed 76 measured coefficients by 24 μV/K in the median, and nine in ten by under 100."}, "notes": ["BoltzTraP2 interpolated the bands from 144 k-points that symmetry leaves distinct, and misses further points near the edges by about 2 meV.", "The undoped values hang on the gap, and the coefficient above all on the assumption that electrons and holes have the same relaxation time.", "Each mass is that of one parabolic band with as many holes and the same conductivity or Seebeck coefficient. Those are of the holes alone, and count the undoped crystal's own among them.", "While one sign of carrier conducts, the coefficient depends on how the relaxation time changes with energy, and not on its length. The second set of values has scattering in proportion to the density of states, which in doped crystals missed measurements by more, nearly always falling short, and sometimes had the wrong sign.", "The highest power factor is sought among the dopings of 10¹⁷ to 10²¹ per cm³ that give the coefficient the carriers' own sign, and leave the Fermi level within 0.5 eV of the gap.", "Doping only moves the Fermi level in the static crystal's bands, which is crude at 10²¹ per cm³. Phonon drag and polarons are left out, and whether the crystal can be so doped or so heated isn't calculated.", "The remaining notes are on the crystal's structure and ground state.", "A real form can lie above another if it is made at high pressure or temperature. DFT can also misrank two forms, as r²SCAN puts rutile above anatase, and hcp Co above bcc."], "caution": "Some of these results are doubtful; see the notes after them.", "structure": {"cell": {"a": 6.74}, "sites": [["Ba", "4a", 0.125, 0.125, 0.125], ["Si", "8c", 0.4178, 0.4178, 0.4178]], "relaxed_in": "r²SCAN", "starting_structure": "a calculated one from the Materials Project"}, "values": {"net_doping_per_cm3": [1e+18, 1e+19, 1e+20, 1e+21], "seebeck_coefficient_microvolt_per_K": {"300 K": [263, 254, 108, 18], "600 K": [136, 159, 170, 42], "900 K": [102, 109, 142, 66]}, "seebeck_coefficient_with_scattering_by_density_of_states_microvolt_per_K": {"300 K": [293, 181, 44, 24], "600 K": [183, 177, 109, 32], "900 K": [150, 148, 131, 38]}, "conductivity_over_relaxation_time_1e18_per_ohm_m_s": {"300 K": [0.26, 1.2, 9.8, 51], "600 K": [2.9, 3.2, 8.7, 50], "900 K": [8.2, 8.4, 11, 48]}, "undoped_seebeck_coefficient_microvolt_per_K": {"300 K": 188, "600 K": 133, "900 K": 102}, "undoped_seebeck_coefficient_with_scattering_by_density_of_states_microvolt_per_K": {"300 K": 305, "600 K": 184, "900 K": 150}, "undoped_conductivity_over_relaxation_time_1e18_per_ohm_m_s": {"300 K": 0.21, "600 K": 2.9, "900 K": 8.2}, "undoped_carriers_of_each_sign_per_cm3": {"300 K": 1.4e+18, "600 K": 2.5e+19, "900 K": 9e+19}, "fermi_level_below_the_valence_band_top_eV": {"300 K": [-0.05, 0.0, 0.09, 0.32], "600 K": [-0.03, -0.02, 0.06, 0.32], "900 K": [0.0, 0.0, 0.04, 0.31]}, "conductivity_mass_in_electron_masses": {"300 K": [0.24, 0.24, 0.29, 0.55], "600 K": [0.32, 0.32, 0.34, 0.56], "900 K": [0.4, 0.4, 0.41, 0.59]}, "seebeck_mass_in_electron_masses": {"300 K": [0.72, 0.74, 0.85, 0.61], "600 K": [0.86, 0.86, 0.9, 0.7], "900 K": [0.88, 0.88, 0.89, 0.76]}, "highest_power_factor_over_relaxation_time_1e10_W_per_m_K2_s": {"300 K": 12, "600 K": 27, "900 K": 34}, "doping_at_that_power_factor_per_cm3": {"300 K": 7e+19, "600 K": 2e+20, "900 K": 3e+20}, "seebeck_coefficient_at_that_power_factor_microvolt_per_K": {"300 K": 124, "600 K": 139, "900 K": 125}, "gap_of_these_bands_eV": 0.17}, "ground_state": {"method": "r²SCAN", "program": "dft", "energy_above_hull_meV_per_atom": 21, "magnetic_order": "none"}, "notes_on_the_results": {"notes": ["The undoped crystal's own electrons and holes change the coefficient by 10 μV/K or more up to 10¹⁸ per cm³ at 300 K, up to 10²⁰ at 600 K and up to 10²⁰ at 900 K, and the second set's often at heavier doping and lower temperature too. Those values hang on the gap, and on giving electrons and holes the same relaxation time. r²SCAN usually makes a gap too narrow. HSE06 gives these bands a gap of 0.36 eV.", "The bands have a gap of 0.17 eV, against a gap of 0.18 eV without spin–orbit coupling.", "Within 0.3 eV of their top, the valence bands have maxima at a point near k = (0.25, 0, 0) (6 valleys, in one spin–orbit branch) and at a point near k = (0.27, 0, 0) (6 valleys, in one spin–orbit branch, 0.02 eV lower). Here k is in the reciprocal axes of the conventional cell. Valleys with a barrier of under 15 meV between them count as one. Where the coupling parts the spins, a valley that is named for a point may lie beside it.", "The remaining notes are on the crystal's structure and ground state.", "The crystal lies 21 meV per atom above another structure of this formula, one from the Materials Project in space group Pnma.", "In r²SCAN, a gap as narrow as this crystal's is often half the real one, or less."]}, "run_times": {"this_property": ["r²SCAN+SOC single point with band energies, 4 runs (12 atoms, 54 k-points): from 6 s (bands at 14 k-points) to 38 s (bands at 75 k-points) on 16 vCPUs, summing to 87 s.", "BoltzTraP2, band interpolation and Boltzmann transport (12 atoms, 18 bands, 144 irreducible k-points): 5 s on 4 vCPUs (AMD EPYC).", "BoltzTraP2, band interpolation and search for valleys (12 atoms, 18 bands, 144 irreducible k-points): 4 s on 4 vCPUs (AMD EPYC).", "Together these used 24 vCPU-minutes."]}}